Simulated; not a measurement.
{"series": "Capture at the levels of S_N–N_i in wurtzite GaN", "what_changes": "the charge", "about": "These values are gathered from the members' own records, and the series may have further members that aren't given here. A pair of members is compared in the methods that have both. The methods disagree on it if two put it in opposite orders, each by more than any stated margin, and it's otherwise too close to tell if one is within that margin. Signs are counted likewise. A percentage is null where the mean size is within the margin. Agreement between methods doesn't show that they're right.", "quantities": [{"quantity": "the level above the valence band, in eV", "methods_and_checks": ["DFT, in supercells of 120 to 224 sites, with the screened hybrid HSE06, r²SCAN with 1/ε∞ of exact exchange (DD-r²SCAN), the middle-range hybrid HISS and plain r²SCAN. Each has its own band edges and its own curves, along the line between the two charges' minima. A small v is a vacancy. HSE06's levels passed their lab check, missing 55 measured ones, mostly in Si, Ge and GaN, by 0.13 eV on average (10% of the gap), while HISS's and r²SCAN's failed it. HSE06's differences within a host missed by 0.14 eV, nearly their own mean size, its only three in oxides were about 0.4 eV too shallow, and no gate oxide or silicon nitride was checked."], "members": [{"member": "(+2/+1)", "note": "Its own record has further notes. At the charge +2 the two parts aren't bonded to each other, but lie on opposite sides of one Ga. At the charge +1 the two parts aren't bonded to each other, but lie on opposite sides of one Ga. Its +2 is a form that was reached from a neighbouring charge, 0.19 eV (6% of the gap) under its start, and other members may have such a form uncounted.", "HSE06": 1.08, "DD-r²SCAN": 1.34, "HISS": 1.43, "r²SCAN": 0.59}, {"member": "(+1/0)", "note": "Its own record has further notes. At the charge +1 the two parts aren't bonded to each other, but lie on opposite sides of one Ga. At the charge 0 the two parts aren't bonded to each other, but lie on opposite sides of one Ga.", "HSE06": 2.15, "DD-r²SCAN": 2.42, "HISS": 2.54, "r²SCAN": 1.62}], "agreement": {"margin": 0.03, "all methods": {"on_each_member's_sign": {"disagree": 0}, "on_each_pair's_order": {"disagree": 0}}, "DD-r²SCAN against HSE06": {"on_each_member's_sign": {"disagree": 0}, "on_each_pair's_order": {"disagree": 0}, "mean_difference": 0.265, "mean_absolute_difference_as_percent_of_the_mean_size": 16.4, "mean_absolute_difference_in_changes_between_members_as_percent_of_their_mean_size": 0.9}, "HISS against HSE06": {"on_each_member's_sign": {"disagree": 0}, "on_each_pair's_order": {"disagree": 0}, "mean_difference": 0.37, "mean_absolute_difference_as_percent_of_the_mean_size": 22.9, "mean_absolute_difference_in_changes_between_members_as_percent_of_their_mean_size": 3.7}, "r²SCAN against HSE06": {"on_each_member's_sign": {"disagree": 0}, "on_each_pair's_order": {"disagree": 0}, "mean_difference": -0.51, "mean_absolute_difference_as_percent_of_the_mean_size": 31.6, "mean_absolute_difference_in_changes_between_members_as_percent_of_their_mean_size": 3.7}}}, {"quantity": "the mean of the two charges' relaxation energies, in eV", "methods_and_checks": ["DFT, in supercells of 120 to 224 sites, with the screened hybrid HSE06, r²SCAN with 1/ε∞ of exact exchange (DD-r²SCAN), the middle-range hybrid HISS and plain r²SCAN. Each has its own band edges and its own curves, along the line between the two charges' minima. A small v is a vacancy. These missed their lab check: 20 in HSE06, mostly in GaN, were too large by 0.17 eV on average (53% of their mean), as an offset and not a factor, though changes within a host were good to 28%."], "members": [{"member": "(+2/+1)", "note": "Its own record has further notes. At the charge +2 the two parts aren't bonded to each other, but lie on opposite sides of one Ga. At the charge +1 the two parts aren't bonded to each other, but lie on opposite sides of one Ga. Its +2 is a form that was reached from a neighbouring charge, 0.19 eV (6% of the gap) under its start, and other members may have such a form uncounted.", "HSE06": 1.04, "DD-r²SCAN": 1.08, "HISS": 1.18, "r²SCAN": 0.92}, {"member": "(+1/0)", "note": "Its own record has further notes. At the charge +1 the two parts aren't bonded to each other, but lie on opposite sides of one Ga. At the charge 0 the two parts aren't bonded to each other, but lie on opposite sides of one Ga.", "HSE06": 0.72, "DD-r²SCAN": 0.73, "HISS": 0.78, "r²SCAN": 0.66}], "agreement": {"margin": 0.03, "all methods": {"on_each_member's_sign": {"disagree": 0}, "on_each_pair's_order": {"disagree": 0}}, "DD-r²SCAN against HSE06": {"on_each_member's_sign": {"disagree": 0}, "on_each_pair's_order": {"disagree": 0}, "mean_difference": 0.025, "mean_absolute_difference_as_percent_of_the_mean_size": 2.8, "mean_absolute_difference_in_changes_between_members_as_percent_of_their_mean_size": 9.4}, "HISS against HSE06": {"on_each_member's_sign": {"disagree": 0}, "on_each_pair's_order": {"disagree": 0}, "mean_absolute_difference_as_percent_of_the_mean_size": 11.4, "mean_absolute_difference_in_changes_between_members_as_percent_of_their_mean_size": 25.0}, "r²SCAN against HSE06": {"on_each_member's_sign": {"disagree": 0}, "on_each_pair's_order": {"disagree": 0}, "mean_difference": -0.09, "mean_absolute_difference_as_percent_of_the_mean_size": 10.2, "mean_absolute_difference_in_changes_between_members_as_percent_of_their_mean_size": 18.8}}}, {"quantity": "the classical barrier to capturing an electron, in eV, where the level is in the gap and the curves give one under 2.5", "methods_and_checks": ["DFT, in supercells of 120 to 224 sites, with the screened hybrid HSE06, r²SCAN with 1/ε∞ of exact exchange (DD-r²SCAN), the middle-range hybrid HISS and plain r²SCAN. Each has its own band edges and its own curves, along the line between the two charges' minima. A small v is a vacancy. These missed their lab check: half of 16 in HSE06 were 0.12 to 2.3 eV where the measured activation energy is under 0.09, so a high one doesn't show that the real capture is slow."], "members": [{"member": "(+2/+1)", "note": "Its own record has further notes. At the charge +2 the two parts aren't bonded to each other, but lie on opposite sides of one Ga. At the charge +1 the two parts aren't bonded to each other, but lie on opposite sides of one Ga. Its +2 is a form that was reached from a neighbouring charge, 0.19 eV (6% of the gap) under its start, and other members may have such a form uncounted."}, {"member": "(+1/0)", "note": "Its own record has further notes. At the charge +1 the two parts aren't bonded to each other, but lie on opposite sides of one Ga. At the charge 0 the two parts aren't bonded to each other, but lie on opposite sides of one Ga.", "HSE06": 0.04, "r²SCAN": 0.0}]}, {"quantity": "the classical barrier to capturing a hole, in eV, where the level is in the gap and the curves give one under 2.5", "methods_and_checks": ["DFT, in supercells of 120 to 224 sites, with the screened hybrid HSE06, r²SCAN with 1/ε∞ of exact exchange (DD-r²SCAN), the middle-range hybrid HISS and plain r²SCAN. Each has its own band edges and its own curves, along the line between the two charges' minima. A small v is a vacancy. These missed their lab check: half of 16 in HSE06 were 0.12 to 2.3 eV where the measured activation energy is under 0.09, so a high one doesn't show that the real capture is slow."], "members": [{"member": "(+2/+1)", "note": "Its own record has further notes. At the charge +2 the two parts aren't bonded to each other, but lie on opposite sides of one Ga. At the charge +1 the two parts aren't bonded to each other, but lie on opposite sides of one Ga. Its +2 is a form that was reached from a neighbouring charge, 0.19 eV (6% of the gap) under its start, and other members may have such a form uncounted.", "HSE06": 0.0, "DD-r²SCAN": 0.04, "HISS": 0.03, "r²SCAN": 0.02}, {"member": "(+1/0)", "note": "Its own record has further notes. At the charge +1 the two parts aren't bonded to each other, but lie on opposite sides of one Ga. At the charge 0 the two parts aren't bonded to each other, but lie on opposite sides of one Ga."}]}]}